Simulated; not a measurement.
{"formula": "MgIrNbO6", "space_group": "P4_2nm", "property": "magnetic ordering temperature, exchange couplings and magnons", "method": {"name": "r²SCAN linear response, with a classical Monte Carlo", "program": "The DFT code and UppASD 6.0.2", "known_error": "On insulators it came within a fifth of the measured ordering temperature for 10 of 16 in our first test, but within a quarter for only 3 of 11 in a second, where it gave 0.5 to 5 times the measured one."}, "notes": ["The spins are turned slightly, with all the electrons free to relax, and the energy is mapped on E = −Σ J e·e over pairs of unit vectors, so a positive J favours parallel spins.", "The magnons are from linear spin-wave theory without anisotropy.", "The response is on a k-mesh of 75 points, with 372 empty bands and a smearing of 0.05 eV.", "Moments on 4d and 5d elements, here Ir, often shrink when they're turned far, which this model leaves out. Of the insulators on which we first tested this response against measurement, only one had such spins.", "The Curie–Weiss temperature is much rougher than an ordering temperature, and can have the wrong sign where couplings compete.", "A coupling's neighbours are the number of such pairs that an atom of its first site has, on average.", "With the same couplings, quantum spins S would have mean-field and Curie–Weiss temperatures (S + 1)/S times as large as these classical ones.", "An element's sites are numbered as they come in the structure.", "The values leave out spin–orbit coupling.", "The remaining notes are on the crystal's structure and ground state.", "The magnetic orders were compared without spin–orbit coupling, which is strong on Ir, and can change which is lowest.", "r²SCAN can choose the wrong magnetic order, or give one to a crystal that really has none."], "caution": "Some of these results are doubtful; see the notes after them.", "structure": {"cell": {"a": 4.646, "c": 9.26}, "sites": [["Mg", "2a", 0, 0, 0], ["Ir", "2a", 0, 0, 0.3314], ["Nb", "2a", 0, 0, 0.6641], ["O", "4c", 0.1899, 0.1899, 0.4991], ["O", "4c", 0.1993, 0.1993, 0.1736], ["O", "4c", 0.2085, 0.2085, 0.8244]], "relaxed_in": "r²SCAN", "starting_structure": "a calculated one from the Alexandria database"}, "values": {"neel_temperature_K": 80, "mean_field_temperature_K": 121, "curie_weiss_temperature_K": -106, "model_keeps_the_order": true, "magnon_bandwidth_meV": 37, "fastest_magnon_speed_km_per_s": 16, "slowest_magnon_speed_km_per_s": 7.5, "mean_spins_with_what_they_induce_μB": {"Ir": 1.78}, "chief_couplings": [{"pair": "Ir–Ir", "distance_Å": 4.65, "neighbours": 4, "spins": "opposed", "J_meV": -7.0}, {"pair": "Ir–Ir", "distance_Å": 5.68, "neighbours": 4, "spins": "parallel", "J_meV": 0.76}, {"pair": "Ir–Ir", "distance_Å": 5.68, "neighbours": 4, "spins": "opposed", "J_meV": 0.02}, {"pair": "Ir–Ir", "distance_Å": 6.57, "neighbours": 2, "spins": "parallel", "J_meV": 0.52}, {"pair": "Ir–Ir", "distance_Å": 6.57, "neighbours": 2, "spins": "parallel", "J_meV": -0.24}, {"pair": "Ir–Ir", "distance_Å": 8.68, "neighbours": 16, "spins": "half opposed", "J_meV": -0.19}]}, "ground_state": {"method": "r²SCAN", "program": "dft", "energy_above_hull_meV_per_atom": 86, "magnetic_order": "antiferromagnetic"}, "notes_on_the_results": {"notes": ["In this calculation it is an insulator, with a gap of 0.38 eV. That is judged on a k-mesh, between whose points so narrow a gap may close. The moment on O3 (0.15 μB) counts as induced, and not as a spin.", "All of one atom's couplings add up to: Ir +31.2 meV. In such a sum each counts as positive where it favours this order. The model fades them out between 7 and 14 Å, and each sum is of the faded ones, though the chief couplings are given whole. In the model, parallel spins lie 29 meV per spin above this order, with the structure held.", "In the model this order is stable against every small turn, so no spiral, canting or other order lies lower.", "In our tests this response put near neighbours' couplings up to about 4 meV too far in favour of the order that it started from. With couplings as weak as these, that can decide whether the order is stable, and raise its temperature and its magnons' energies and speeds.", "The remaining notes are on the crystal's structure and ground state.", "The ground state's band edges weren't searched for again with spin–orbit coupling, so its gap with that may be too wide.", "Without a U, the gap in r²SCAN of a compound with moments on an open d shell can be several times too narrow.", "By the formula's charges, its Ir has four 5d electrons, and in an octahedron spin–orbit coupling usually leaves such an ion with no moment (J = 0). So the real crystal may well have no moments on Ir, and no order of them. In our tests K₂OsBr₆ and Ba₂YIrO₆ kept their moments even with the coupling, though both are really non-magnetic (Warzanowski et al., doi:10.1103/PhysRevB.108.125120, 2023; and Hammerath et al., arXiv:1707.06027, 2017)."]}, "run_times": {"this_property": ["r²SCAN single point (36 atoms, 32 k-points, spin-polarised, light settings): 23 s on 4 vCPUs (AMD EPYC).", "r²SCAN single point with exchange couplings (36 atoms, 75 k-points, spin-polarised): 9.2 min on 16 vCPUs (AMD EPYC).", "UppASD, classical Heisenberg Monte Carlo temperature scan with the model's ground state and spin waves (4 spins and 236 couplings per cell, supercells of some thousands of spins): 34 s on 16 vCPUs (AMD EPYC).", "Together these used 2.6 vCPU-hours."]}}